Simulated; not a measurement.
{"what": "Modifying a surface, as before an etch: added HCl, on bare Si(100), with buckled dimers (p(2×2))", "coverage": "1 HCl molecule in the cell, which is 0.8 per nm², or 1/8 for each (1×1) cell of the unreconstructed face", "series": "The coverage changes, through 1, 2, 4, 6 and 8 in the cell.", "method": "Plane-wave PAW DFT in our DFT code, with a smooth cutoff centred on 570 eV, a Γ-centred 3×3 mesh, a dipole correction, and Gaussian smearing of 0.02 eV, extrapolated to zero. Slabs and gases were relaxed in r²SCAN+rVV10. RPBE, rev-vdW-DF2 and HSE06 are single points on the r²SCAN+rVV10 structures and lattice, and of those only rev-vdW-DF2 has dispersion. The cell keeps the untreated lattice, so a modified layer can be strained. Energies have no zero-point, thermal or spin–orbit terms, and none is a barrier. Each slab's energy had a search for lower electronic states, spin-polarised ones included (a lighter one in HSE06). Each gas is the lowest of a few shapes, in each functional's own lowest spin, which needn't be the measured ground state.", "starting_surface": "H₁₆Si₅₆, over 118.2 Å². The slab was cut from the bulk crystal, with 7 atomic layers and an H-capped back. The lowest 2 layers and their H are held. The p(2×2) buckling stands in for the real face's closely related c(4×2).", "search": "Basin hopping with short anneals, on the learned potentials PET-MAD-XS and PET-MAD-S (1.6), which have no spin, tried 4,089 structures, with the added atoms on the surface, in its bonds and beneath it. The lowest structures on like materials and with other added elements were also tried here, first on a learned potential. The surface's own atoms could move, but none was added or lost. A structure didn't count if a molecule had come off (but for a hydride that hydrogen bonds hold), if two like added atoms had bonded, if one lay among the held atoms, or if it stood over 6 Å above the starting top. DFT calculated 10 of them and relaxed 4, with PET-MAD-S choosing the optimiser's steps. The lowest in this cell needn't be the real surface's form, nor one that it can reach.", "known_errors": "This kind's check against measurements passed for structures, and missed for energies and levels. In r²SCAN+rVV10, 25 bond lengths of adatoms on metals, Si and Ge were off by a mean 1.3% (0.03 Å), and the commonest site was right in all 30 layers, though for I on Ni(100) the lowest structure was a rebuilt one, and not the measured overlayer. It overbound H, O, Cl and I on metals by a mean 12% of the bond to the free atom (0.41 eV in 14 cases, against a mark of 8%), and by 28% in the four with a halogen. On those 14, rev-vdW-DF2 erred by 12% and RPBE by 5%. They take the lowest calculated coverage, which can be below the measured one. In r²SCAN+rVV10, eight changes of a work function, ionisation energy or electron affinity were off by a mean 38% (0.51 eV, against a mark of 25%), and 11 of 12 measured signs were right. The largest error was 87% (2.6 eV), for O on diamond, where the search found a rebuilt layer that the real surface needn't have. No binding energy was checked on a semiconductor. Against nine measured enthalpies of reactions among main-group gases, the bare electronic energies were off by a mean 2% (0.16 eV) in r²SCAN+rVV10, 8% in RPBE, 5% in rev-vdW-DF2 and 2% in HSE06. Against four of tungsten's fluorides, which also lack spin–orbit coupling, r²SCAN+rVV10 overbound by a mean 7% (0.9 eV). Removal energies haven't been checked against measurements, and aren't etch rates. They can jump by several eV between coverages, with how well the hole heals. Of about 1,600 whose remaining atoms another calculation also reached, a fifth were over 10% lower with the rest in its lowest known form. RPBE's removal energies can be far below the others'. In one test each on Si, TiN and HfO₂, relaxing the slabs in RPBE at its own volume raised them by 1, 5 and 19% (up to 0.65 eV), which closed under a fifth of that difference. A second search, twice as hard and from another seed, ended over 0.05 eV a cell above or below the first in 3 of 78 plain overlayers, and in 33 of 76 rebuilt layers. Those 33 differed by a median 3% of the mean reaction energy (0.04 eV), and four by over 10%. On the same structures and one k-point, VASP differed from our DFT code by a mean 0.7% in both 173 reaction energies (0.01 eV) and 100 removal energies (0.03 eV).", "lowest_structure_in_r²SCAN+rVV10": "The added atoms lie on the surface, and break none of its back bonds. Still whole: 0 of the 1 HCl.", "reaction_energies_eV (negative is downhill)": [{"reaction": "HCl(g) → HCl(surface, split or whole)", "mean_from_the_starting_surface": {"r²SCAN+rVV10": -2.93, "RPBE": -2.32, "rev-vdW-DF2": -2.66, "HSE06": -2.75}, "methods_on_its_sign": "they agree"}], "taking_off_an_atom": {"about": "The energy to take one atom of the surface into the gas, alone or with ligands from within 5 Å. PET-MAD-S ranked up to 12 unlike atoms that have enough within that reach, mostly with only their own and the nearest others, and DFT relaxed what the easiest of those left behind. That had no further search, so each value is an upper bound on its reaction's energy in this cell. A lone atom was taken from a modified site. Bonds and moves are net changes, since a like atom can drop into the hole. Only these products were tried.", "from_this_surface": [{"leaves_as": "SiCl(g)", "its_unpaired_electrons_in_r²SCAN+rVV10": 1, "energy_eV": {"r²SCAN+rVV10": 5.83, "RPBE": 4.94, "rev-vdW-DF2": 5.4, "HSE06": 5.75}, "methods_on_the_sign": "they agree", "bonds_cut": {"Si–Si": 3, "Si–Cl": 1}, "its_ligands": "It had none of its 1 ligand, and took 1 from other atoms.", "atoms_tried": 5, "largest_move_of_the_rest_Å": 0.45}], "from_the_starting_surface": [{"leaves_as": "Si(g)", "its_unpaired_electrons_in_r²SCAN+rVV10": 2, "energy_eV": {"r²SCAN+rVV10": 6.2, "RPBE": 5.56, "rev-vdW-DF2": 5.83, "HSE06": 6.2}, "methods_on_the_sign": "they agree", "bonds_cut": {"Si–Si": 3}, "atoms_tried": 4, "largest_move_of_the_rest_Å": 0.83}]}, "the_modified_layer": {"about": "All in r²SCAN+rVV10, as means over each group. For the surface's own atoms, two numbers are the values before and after the modification. Bonds are judged by distance. A back bond joins two of the starting surface's atoms, other than H and terminal groups, and counts as broken once it's 25% longer or another atom has gone into it. ICOHP (more negative for a stronger covalent bond, and not a bond energy) and the bond order ICOBI come from our DFT code's own, still provisional projection, and compare only between bonds of the same elements. Bader's charges are left out where their basins are in doubt. Löwdin's depend on the projection, and show only trends.", "added_atoms": [{"atoms": "1 Cl, bonded to 1 Si", "height_over_those_Å": 1.94, "Bader_charge_e": -0.78, "Löwdin_charge_e": -0.23, "Cl–Si": {"length_Å": 2.078, "ICOHP_eV": -6.95, "ICOBI": 0.88}}, {"atoms": "1 H, bonded to 1 Si", "height_over_those_Å": 1.39, "Bader_charge_e": -0.66, "Löwdin_charge_e": -0.03, "H–Si": {"length_Å": 1.49, "ICOHP_eV": -6.09, "ICOBI": 0.94}}], "lowest_and_highest_added_atom_over_the_starting_top_Å": [1.13, 1.63], "mean_distance_to_the_nearest_like_added_atom_Å": {"Cl": 10.87, "H": 10.87}, "the_surface's_atoms": [{"atoms": "1 Si, bonded to 1 Cl of the added atoms", "rise_Å": 0.41, "Bader_charge_e": [-0.35, 0.63], "change_of_Löwdin_charge_e": 0.13, "back_bonds_an_atom": {"before": 3.0, "kept": 3.0}, "kept_back_bonds": {"to": "Si", "length_Å": [2.334, 2.376], "ICOHP_eV": [-5.75, -5.28], "ICOBI": [1.018, 0.887]}}, {"atoms": "1 Si, bonded to 1 H of the added atoms", "rise_Å": -0.25, "Bader_charge_e": [0.32, 0.78], "change_of_Löwdin_charge_e": 0.29, "back_bonds_an_atom": {"before": 3.0, "kept": 3.0}, "kept_back_bonds": {"to": "Si", "length_Å": [2.369, 2.375], "ICOHP_eV": [-5.42, -5.32], "ICOBI": [0.983, 0.912]}}], "broken_back_bonds_in_the_cell": 0}, "levels_eV": {"about": "The edges are the highest filled and lowest empty levels on the mesh, from the vacuum over the top face. The whole slab's are often states of its untreated back. They are a thin slab's, which may be surface states, and aren't the bulk's ionisation energy or electron affinity.", "edges": {"r²SCAN+rVV10": {"before": {"whole_slab": [-5.34, -4.99]}, "after": {"whole_slab": [-5.44, -4.89]}}, "HSE06": {"before": {"whole_slab": [-5.5, -4.79]}, "after": {"whole_slab": [-5.62, -4.71]}}}, "rise_of_the_vacuum_level_over_the_held_atoms'_potential": {"r²SCAN+rVV10": 0.07, "RPBE": 0.09, "rev-vdW-DF2": 0.09, "HSE06": 0.09}}, "other_structures": {"others_that_r²SCAN+rVV10_relaxed_to_within_0.01_to_0.2_eV_a_cell": 1, "some_with_other_sites_or_bonds (which needn't be the next lowest)": [{"r²SCAN+rVV10_energy_above_this_one_eV_a_cell": 0.58, "added_atoms": "1 Cl bonded to 1 Si; 1 H bonded to 1 Si. Broken bonds of the surface's own: 2. New ones: 2."}]}, "structure": {"about": "Relaxed in r²SCAN+rVV10, in Cartesian Å, and without its 48 deepest atoms.", "cell": [[10.872, 0.0, 0.0], [0.0, 10.872, 0.0], [0.0, 0.0, 29.0]], "added": ["Cl 2.79 10.80 12.85", "H 0.17 2.54 12.36"], "others": ["Si 5.89 7.70 11.23", "Si 10.47 8.58 11.20", "Si 5.00 3.12 11.20", "Si 0.55 2.16 10.96", "Si 2.26 0.46 10.91", "Si 7.46 6.13 10.50", "Si 3.48 4.72 10.50", "Si 8.87 10.11 10.50", "Si 4.23 6.80 9.78", "Si 6.79 9.35 9.78", "Si 6.65 4.07 9.77", "Si 9.51 6.94 9.77", "Si 1.23 9.55 9.75", "Si 4.04 1.48 9.75", "Si 1.41 3.98 9.72", "Si 9.61 1.31 9.72", "Si 2.72 8.15 8.52", "Si 5.44 10.87 8.52", "Si 8.14 2.72 8.49", "Si 10.87 5.45 8.49", "Si 5.44 5.44 8.24", "Si 8.15 8.15 8.24", "Si 2.73 2.69 8.22", "Si 0.03 10.86 8.22"]}, "run_times": ["r²SCAN+rVV10 relaxation of the starting surface in our DFT code, with other functionals' single points (72 atoms): 426 s on 16 vCPUs (AMD EPYC).", "r²SCAN+rVV10 relaxations of a gas in our DFT code, with other functionals' single points, 3 runs (1 to 2 atoms): 291 to 470 s each on 8 vCPUs (AMD EPYC).", "relaxations with the treatment undone, on the learned potential PET-MAD-S (1.6): 24 s on 16 vCPUs (AMD EPYC 9755).", "r²SCAN+rVV10 relaxations of the surfaces that products leave behind, in our DFT code, with other functionals' single points, 3 runs (71 to 72 atoms): 1,084 to 8,182 s each on 16 vCPUs (AMD EPYC, Intel Xeon).", "HSE06 single points in our DFT code, from r²SCAN+rVV10's states, 2 runs (71 to 74 atoms): 39 to 52 s each on one H200.", "basin hopping on the learned potentials PET-MAD-XS and PET-MAD-S (1.6), 2 runs (74 atoms): 807 to 931 s each on 16 vCPUs (AMD EPYC).", "r²SCAN+rVV10 relaxations of a coverage's candidates in our DFT code, with other functionals' single points (74 atoms): 1,648 s on 16 vCPUs (AMD EPYC).", "relaxations with a learned potential, and not DFT, 2 runs (74 atoms): 1 s each on one shared H100.", "HSE06 single points in our DFT code, from r²SCAN+rVV10's states (72 atoms): 33 s on one H100."]}